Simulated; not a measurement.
{"formula": "Li8SbS6", "space_group": "R-3", "property": "band gap", "method": {"name": "HSE06, without phonons or spin–orbit coupling, but for the values that name the coupling", "program": "dft", "known_error": "We have no test on such magnets, and in our tests on 44 magnetic insulators of 3d metals HSE06 missed the measured gap by 0.7 eV on average."}, "notes": ["Whether the gap is direct is judged in the zone of the magnetic cell, which is twice as large as the crystal's primitive cell and folds its bands.", "That is with the moments along c, and is only an estimate, since a magnet's band edges may be other states in the two methods.", "The remaining notes are on the crystal's structure and ground state.", "r²SCAN can choose the wrong magnetic order, or give one to a crystal that really has none."], "caution": "The crystal's structure or ground state is in some doubt; see the notes after the results.", "structure": {"cell": {"a": 6.824, "c": 18.86}, "sites": [["Li", "6c", 0, 0, 0.3412], ["Li", "18f", 0.007, 0.318, 0.2121], ["Sb", "3a", 0, 0, 0], ["S", "18f", 0.0098, 0.3549, 0.7471]], "relaxed_in": "r²SCAN", "starting_structure": "a calculated one from the Materials Project"}, "values": {"band_gap_eV": 0.55, "gap_type": "indirect", "least_direct_gap_eV": 0.72, "band_gap_with_spin_orbit_eV": 0.55, "sizes_of_the_largest_moments_within_atomic_spheres_μB": {"Sb": 0.15}}, "ground_state": {"method": "r²SCAN", "program": "dft", "energy_above_hull_meV_per_atom": 67, "band_gap_eV": 0.18, "band_gap_with_spin_orbit_eV": 0.18, "magnetic_order": "antiferromagnetic", "kind_of_order_is_decided_in_this_method": false}, "notes_on_the_results": {"notes": ["Spin–orbit coupling doesn't change the gap in r²SCAN on this structure, and so is taken not to change HSE06's.", "The coupling changes the ground state's gap by at most a third, and on average narrows its direct gaps by under a third of the least one, so the bands are taken not to be inverted by it.", "The remaining notes are on the crystal's structure and ground state.", "Learned potentials relaxed some other structures of this formula and put them higher, and DFT didn't calculate them, so one may still be lower.", "The magnetic order is undecided, since the lowest states are too close to rank with confidence."]}, "run_times": {"this_property": ["HSE06 single point with band energies, 2 runs (30 atoms, 18 k-points, spin-polarised): 67 s (bands at 7 k-points) and 79 s (bands at 9 k-points) on 32 vCPUs (Intel Xeon)."]}}